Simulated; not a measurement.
{"formula": "LaCe2CuN4", "space_group": "Cmcm", "property": "electric field gradients and quadrupole couplings", "method": {"name": "r²SCAN", "program": "dft", "known_error": "In our tests on 74 crystals, 83 quadrupole couplings of various elements lay typically 10% from the measured ones, and within 25% four times in five, though small ones can be far off."}, "notes": ["The gradients are for atoms at rest. Vzz is the tensor's principal value of largest size. A coupling is the size of eQVzz/h, for the isotope's tabulated quadrupole moment Q (Stone, IAEA, INDC(NDS)-0833, 2021). A site's number counts its element's sites in the structure's order.", "Spin–orbit coupling is left out, which can move the gradients at and beside Ce. In our tests it moved some heavy elements' by next to nothing, and Bi's in Bi₂Se₃ by over half.", "The remaining notes are on the crystal's structure and ground state.", "The gap in r²SCAN is typically 20 to 30% too narrow, by our tests."], "caution": "Some of these results are doubtful; see the notes after them.", "structure": {"cell": {"a": 3.552, "b": 11.579, "c": 11.674}, "sites": [["La", "4c", 0, 0.102, 0.25], ["Ce", "8f", 0, 0.3682, 0.0573], ["Cu", "4c", 0, 0.8371, 0.25], ["N", "4a", 0, 0, 0], ["N", "4c", 0, 0.4464, 0.25], ["N", "8f", 0, 0.2645, 0.6129]], "relaxed_in": "r²SCAN", "starting_structure": "a calculated one from the Alexandria database"}, "values": {"sites": {"La": {"Vzz_1e21_V_per_m2": 9.42, "asymmetry": 0.14, "isotope": "139La", "quadrupole_coupling_size_MHz": 46.9, "highest_NQR_line_MHz": 10.0}, "Ce": {"Vzz_1e21_V_per_m2": 10.3, "asymmetry": 0.28}, "Cu": {"Vzz_1e21_V_per_m2": 3.28, "asymmetry": 0.91, "Vzz_axis": "along a", "isotope": "63Cu", "quadrupole_coupling_size_MHz": 17.4, "highest_NQR_line_MHz": 9.83}, "N1": {"Vzz_1e21_V_per_m2": 3.52, "asymmetry": 0.14, "isotope": "14N", "quadrupole_coupling_size_MHz": 1.74, "highest_NQR_line_MHz": 1.36}, "N2": {"Vzz_1e21_V_per_m2": -3.08, "asymmetry": 0.43, "isotope": "14N", "quadrupole_coupling_size_MHz": 1.52, "highest_NQR_line_MHz": 1.3}, "N3": {"Vzz_1e21_V_per_m2": 1.09, "asymmetry": 0.63, "isotope": "14N", "quadrupole_coupling_size_MHz": 0.536, "highest_NQR_line_MHz": 0.486}}}, "ground_state": {"method": "r²SCAN", "program": "dft", "energy_above_hull_meV_per_atom": 0, "magnetic_order": "none"}, "notes_on_the_results": {"notes": ["By Löwdin's projections, Cu's d orbitals hold 9.56 electrons, and dxy + dx²−y² − (dxz + dyz)/2 − dz² is −0.04, with z along the axis of Vzz. These counts move charge from anions to cations, so they compare only between sites with like neighbours, and to about 0.03 electron. A positive imbalance makes Vzz more positive, but uneven p orbitals, which aren't counted, often outweigh it.", "Where the asymmetry is near 1, Vzz's sign and axis say little."]}, "run_times": {"this_property": ["r²SCAN single point with electric field gradients (16 atoms, 192 k-points): 3.6 min on 4 vCPUs (Intel Xeon).", "r²SCAN single point (16 atoms, 192 k-points): 3.2 min on 4 vCPUs (Intel Xeon).", "Together these used 27 vCPU-minutes."]}}